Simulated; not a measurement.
{"formula": "RbFeSbF6", "space_group": "P1", "property": "band gap", "method": {"name": "HSE06, without phonons or spin–orbit coupling, but for the values that name the coupling", "program": "dft", "known_error": "In our tests on 44 magnetic insulators of 3d metals, HSE06 missed the measured gap, mostly an edge of absorption, by 0.7 eV on average, and was usually too wide."}, "notes": ["The least direct gap is taken within one spin.", "Excitations within a partly filled d shell can absorb light far below this gap.", "That is with the moments along c, and is only an estimate, since a magnet's band edges may be other states in the two methods.", "Coordinates of k are in the reciprocal axes of the conventional cell.", "The remaining notes are on the crystal's structure and ground state.", "r²SCAN+U can choose the wrong magnetic order, or give one to a crystal that really has none."], "caution": "The crystal's structure or ground state is in some doubt; see the notes after the results.", "values": {"band_gap_eV": 4.06, "gap_type": "indirect", "valence_top_at": "zone-boundary point k = (0.5, 0, 0.5)", "conduction_bottom_at": "zone-boundary point k = (0, 0.5, 0.5)", "least_direct_gap_eV": 4.13, "least_direct_gap_at": "zone-boundary point k = (0, 0.5, 0.5)", "band_gap_with_spin_orbit_eV": 4.03, "sizes_of_the_largest_moments_within_atomic_spheres_μB": {"Fe": 3.37}}, "structure": {"cell": {"a": 5.32, "b": 5.471, "c": 6.068, "alpha": 60.04, "beta": 88.48, "gamma": 89.01}, "sites": [["Rb", "1a", 0, 0, 0], ["Fe", "1a", 0.5574, 0.3675, 0.3028], ["Sb", "1a", 0.4984, 0.6725, 0.6369], ["F", "1a", 0.2908, 0.3634, 0.1007], ["F", "1a", 0.3705, 0.0394, 0.639], ["F", "1a", 0.4509, 0.7721, 0.2404], ["F", "1a", 0.7718, 0.431, 0.5485], ["F", "1a", 0.7563, 0.973, 0.4372], ["F", "1a", 0.7433, 0.5879, 0.9242]], "relaxed_in": "r²SCAN+U (U = 2.5 eV on Fe)", "starting_structure": "a calculated one from the Alexandria database"}, "ground_state": {"method": "r²SCAN+U", "program": "dft", "energy_above_hull_meV_per_atom": 84, "band_gap_eV": 3.49, "band_gap_with_spin_orbit_eV": 3.46, "magnetic_order": "ferromagnetic", "kind_of_order_is_decided_in_this_method": false}, "notes_on_the_results": {"notes": ["Both edges belong to the minority spin.", "The gap with spin–orbit coupling is HSE06's, less the 0.03 eV that the coupling takes from the gap in r²SCAN+U on this structure.", "The remaining notes are on the crystal's structure and ground state.", "The crystal's relaxation moved far from the starting structure.", "The magnetic order is undecided, since the lowest states are too close to rank with confidence."]}, "run_times": {"this_property": ["HSE06 single point with band energies (9 atoms, 36 k-points, bands at 8 k-points, spin-polarised): 41 s on 16 vCPUs (Intel Xeon)."]}}